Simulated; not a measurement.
{"title": "Selective deposition: RuO₄ [ruthenium tetroxide] on a layer of the inhibitor Hthd [2,2,6,6-tetramethyl-3,5-heptanedione (enol)] on bare Ru(0001)", "layer": {"each_molecule_binds_by": "Hthd → C₁₁H₁₉O₂* + ½ H₂", "molecules_in_the_full_cell": 3, "molecules_per_nm2": 1.9, "note": "The layer is taken as given here, whether or not it would form and last at a process's temperature."}, "notation": "A star marks what is bound to the surface, and an inhibitor's group is written as its formula in square brackets.", "series": [{"series": "Selective deposition: RuO₄ [ruthenium tetroxide] on a layer of Hthd [2,2,6,6-tetramethyl-3,5-heptanedione (enol)] on each surface", "what_changes": "the surface"}, {"series": "Selective deposition: each precursor on a layer of Hthd [2,2,6,6-tetramethyl-3,5-heptanedione (enol)] on bare Ru(0001)", "what_changes": "the precursor"}, {"series": "Selective deposition: RuO₄ [ruthenium tetroxide] on a layer of each inhibitor on bare Ru(0001)", "what_changes": "the inhibitor"}], "method": {"slab": "The slab was cut from the bulk crystal, with 4 atomic layers. The lowest 2 are held at the bulk's places. Its pattern was then repeated in a wider cell. Learned potentials proposed the layer's packing. For this record DFT relaxed all but the 50 held atoms of the slab's 196 (Ru₁₀₀C₃₃H₅₇O₆), in a periodic cell of 13.49 by 13.49 Å at 120° (1.57 nm²) that is 27.5 Å high. Those atoms and that height are the full layer's.", "dft": "Plane-wave PAW DFT, with a cutoff of 540 eV (around which the plane waves fade out), a 2×2 mesh of k-points shifted from Γ by 0.5 and 0.5 of a step, Gaussian smearing of 0.2 eV and a dipole correction. Each gas is one molecule in a box, at the same cutoff. Structures were converged on r²SCAN+rVV10's own forces, to 0.05 eV/Å, or at worst 0.1, unless a doubt says otherwise, by our optimiser, in which a learned potential only chooses the next point. Each energy is then a single point with a search for lower electronic states, magnetic ones included. The values in optB88-vdW and rev-vdW-DF2 are such single points on r²SCAN+rVV10's structures, and not those methods' own minima or saddles.", "search": "The structures were proposed by the potential PET-MAD (PET-MAD-S 1.6, learned from r²SCAN without spin), with D3(BJ) added. For binding, the whole precursor was dropped on the layer from up to 32 starts, and the lowest were briefly annealed with the layer. A reaction's own start counts as bound too, unless the potential's way in to it has a hump that would hinder it. A lower start behind such a hump is noted, or listed as a reaction if it binds by over 1.8 eV. Each search's energies count from the lowest, in DFT, of a few forms of the layer alone, among them any lower one that it had itself made. These reactions were searched, unless a note says otherwise: the sort that is fastest on the clean face and up to two others, at the roomiest places that the layer leaves, and the likeliest of a few sorts of attack on the inhibitor. For each, the precursor was lowered into the layer from up to 32 starts, held with its bonds half made, and annealed. The lowest structures were climbed to saddles, or scanned along those bonds. Where the top was low, the precursor was also drawn back out by stages, to look for a higher point on its way in. DFT then converged the best path's top and its products, but didn't follow the path between them. A saddle has a negative curvature in DFT along the reacting bonds, and may have soft unstable motions besides. Where none was reached, the top is a structure that springs held, without the springs' energy, which can lie above or below the true saddle. Where the way in has a top too, the values are for the one whose free energy at 500 K is estimated to be higher, and each rate takes whichever is higher by its own method and temperature. A second learned potential also annealed some of the best structures, and its structure is used where DFT found that clearly lower. A lower pose or path, or another reaction altogether, may exist.", "warnings": "The optimiser's points go through the program's interface for dynamics, which can warn of a trajectory's energy whenever the search jumps to an unrelated structure. A real change of electronic state at a given structure shows against its single point, and is then listed as a doubt.", "states": "All of these are r²SCAN+rVV10's, unless a key names another method. An atom's number is its place in the cell, and a bonded neighbour is any atom within about 1.3 times the sum of the covalent radii, which at a saddle can be a mere contact. Energies count from the surface before the step, with any arriving gas far away. The dipole is the whole cell's, and is positive where its positive end is on top. The room above a site is the mean distance to the inhibitors' nearest heavy atom from points 1.5, 3 and 4.5 Å above it, each counted up to 6 Å. Positions are those of the precursor and the atoms that hold it, with the vacuum along +z.", "rates": "Rates are by transition-state theory, from each named method's energies on r²SCAN+rVV10's structures, with a value for each temperature. The spread is the range of the methods' logarithms. rev-vdW-DF2 and optB88-vdW are close kin, so their agreement shows little. Gases are ideal, with their translation, rigid rotation, symmetry number and spin. Vibrations from the clean face are r²SCAN+rVV10's harmonic ones for the same sort of state without the inhibitor, so they leave out any entropy that crowding takes. Estimated vibrations come from a rule of ours, which turns a gas's rigid motions into soft vibrations and is fitted to calculated ones, so their prefactors are only typical ones. On 919 calculated states, most of them outside that fit, it misses the free energy's thermal part by 12% on average (about 13-fold in a rate at 280 °C), and by far more with bulky ligands, so it's shifted to match a like calculated state where there is one. Every site is taken to cover 0.2 nm², to match the calculated one, to ignore its neighbours and to trap each molecule that strikes it while it's empty. Desorption follows from that by detailed balance. “At once” marks a constant over kT/h, about 10¹³ s⁻¹, where this theory fails and no spread is given. A reaction's rate is how fast an unreacted site is converted for good, if that were its only reaction. A product can fall back until its by-product leaves, or until a further step uses it up, which is assumed to take a second. Only the time that a site spends unreacted is counted, so a rate can exceed that step's. A reaction with no barrier, whose product lies below the bound molecule, is taken straight from the gas, with no wait as that molecule, so its rate is an upper limit. The rate includes the wait for a molecule, so it can't exceed the collisions, and methods that all reach that limit may still differ on the barrier. Tunnelling, other conformers and a weakly bound molecule's free gliding are left out, so the spread isn't the whole error. These are single steps on an ideal face, and not rates of growth. An unbonded top on the way in has a loose molecule's estimate, plus 0.14 eV at 500 K, which is the mean excess of six such tops' own vibrations on oxides."}, "known_errors": ["This method's transition states missed our check against measurements: r²SCAN+rVV10 put 18 of 19, mostly of small molecules on silicon and metals, lower against the gas than experiments do, and was off by 0.38 eV on average (76% of their mean size, or 3.7 decades in a rate at 250 °C), and rev-vdW-DF2 by 0.30 eV (59%). A second check judged r²SCAN+rVV10's mean errors by pass marks that we fixed beforehand. Its measurements are mostly of small molecules, and its desorptions mostly of weakly bound ones, near 200 K. The 55 free-energy barriers to desorption from metals were 22% off, mostly too high, which passes, but is no better than guessing one value for all (rev-vdW-DF2 was 30% off, mostly too low, and misses). Without Au and Ag r²SCAN+rVV10's error is 32%, which would miss. The 31 on bare oxides and graphite were 18% off, which passes (rev-vdW-DF2 was 29% off, and misses). The 20 prefactors of desorption were 1.5 decades off, mostly too high, which only just passes, but is no better than guessing one value for all. The 16 free-energy barriers to a first reaction on metals were 26% off, mostly too low, which misses (rev-vdW-DF2 was 26% off, mostly too low, and misses). The 14 free-energy barriers to a layer's decomposition on metals were 51% off, mostly too high, which misses, and is no better than guessing one value for all (rev-vdW-DF2 was 50% off, and misses). The worst was four times too high, in a perfect layer that left its fragments no free site, and 3 more layers gave no value. The 10 chances that a precursor reacts at a collision were 4.2 decades off, too high in 8, which misses, and is no better than guessing one value for all (rev-vdW-DF2 was 4.0 decades off, too high in 8, and misses). About half of those references are our estimates from the dose that saturates a face, whereas the calculation is for its best site. The 12 chances that H₂ or CH₄ reacts at a collision with a metal were 1.6 decades off, too high in 12, which passes (rev-vdW-DF2 was 1.0 decades off, too high in 10, and passes). The 43 full layers' densities were 27% off, which misses. On metals the outcome was right for 42 of 43 molecules that react on heating, and 18 of 27 that leave whole, which misses. Another 5 of its slowest cases hadn't ended. No rate was checked for a precursor of Mo, Ru or Hf, on a native oxide, or for any precursor on a layer.", "The layer is one packing in a small periodic cell, on an ideal slab, and a missing molecule repeats in every cell. A real layer has a range of gaps, and boundaries and dirt, and can spread aside to make room. A co-reactant can also change it, as by hydrolysing a silane's remaining ligands. So these numbers don't say whether a real film grows. No barrier in a layer has been checked against a measurement.", "Forty cases on layers were searched again, from another seed and with twice the effort. In r²SCAN+rVV10, 76 bound states moved by 0.06 eV on average (5% of the binding), and three were lower by 0.2 to 0.9 eV. 126 reactions' tops moved by 0.15 eV (13% of their mean distance from the gas's level): 12 were lower by 0.2 to 1.3 eV, and 14 higher by 0.2 to 1.0. So the fastest rate at 250 °C moved over a hundredfold on 17 of 75 faces. Both searches share their potentials and their rules for sites, and can miss the same path.", "Outside the rates, energies are electronic ones, extrapolated to no smearing, with no zero-point, thermal or entropy terms and no spin–orbit coupling. They hold for this slab and coverage, and the slab's size wasn't varied for this case.", "These are calculated steps on ideal slabs, and no forecast of whether or where a film grows, even where the methods agree. A rule that we built on such steps called 22 of 50 published cases of selective deposition rightly (44%), where always saying “no selectivity” gets 25."], "on_the_full_layer": {"the_layer_alone": {"room_above_the_roomiest_site_Å": 2.6, "work_function_eV": 3.29, "dipole_e_Å": 1.6}, "binding": {"doubts": ["Some of these results are doubtful; see the notes after them."], "value": {"quantity": "adsorption energy of the whole precursor, which is negative where it binds", "eV": {"r²SCAN+rVV10": -1.06, "optB88-vdW": -1.12, "rev-vdW-DF2": -0.87}, "agreement": "The slab's 3 methods with dispersion agree on the sign, and span 0.25 eV, or 24% of r²SCAN+rVV10's value."}, "held_by": "the charge that it has traded with the surface, with no bond or hydrogen bond, going by distances", "shortest_distances_Å": {"its O to an inhibitor's H": 2.41}, "height_of_its_Ru_above_the_undisturbed_layer's_highest_heavy_atom_Å": 1.4, "bader_charge_of_the_bound_molecule_e": -0.55, "notes_on_the_results": {"doubts": ["The bound precursor is partly or wholly an ion, with no bond to the face or the layer. Such ions repel, so this binding holds only for about one to a cell, and doesn't show that they would fill the sites. No hybrid checked that transfer of charge, which semilocal functionals tend to overstate."]}}, "reactions": [{"sort": "scission of its Ru–O bond", "equation": "RuO₄ → RuO₃* + O*, where the product has changes beyond this equation (1 C–O bond formed with an inhibitor's C)"}], "not_searched": ["No further reaction was searched, since in the learned potential the precursor reacts freely with the face itself."], "rates": {"celsius": [150, 250, 350], "gas_pressure_Pa": 10, "log10_collisions_with_a_site_per_second": [4.3, 4.3, 4.2], "the_whole_molecule": {"vibrations": "estimated", "entropy_of_adsorption_J_per_mol_K_at_250_C_and_1_bar": -141, "desorption": {"log10_prefactor_per_second_at_250_C": 15.4, "arrhenius_activation_energy_eV_at_250_C": {"r²SCAN+rVV10": 0.95, "rev-vdW-DF2": 0.76, "optB88-vdW": 1.0}, "log10_rate_constant_per_second": {"r²SCAN+rVV10": [4.1, 6.3, 7.7], "rev-vdW-DF2": [6.3, 8.1, 9.2], "optB88-vdW": [3.4, 5.7, 7.3], "spread": [2.9, 2.4, 1.9]}}, "log10_share_of_sites_taken_if_it_did_not_react": {"r²SCAN+rVV10": [-0.2, -2.0, -3.5], "rev-vdW-DF2": [-2.0, -3.8, -5.0], "optB88-vdW": [-0.1, -1.5, -3.1], "spread": [1.9, 2.3, 1.9]}}, "reactions": [{"equation": "RuO₄ → RuO₃* + O*, where the product has changes beyond this equation (1 C–O bond formed with an inhibitor's C)"}]}}, "on_the_layer_with_one_molecule_missing": {"the_layer_alone": {"room_above_the_roomiest_site_Å": 3.6, "work_function_eV": 3.59, "dipole_e_Å": 1.35}, "binding": {"value": {"quantity": "adsorption energy of the whole precursor, which is negative where it binds", "eV": {"r²SCAN+rVV10": -4.92, "optB88-vdW": -4.53, "rev-vdW-DF2": -4.32}, "agreement": "The slab's 3 methods with dispersion agree on the sign, and span 0.60 eV, or 12% of r²SCAN+rVV10's value."}, "held_by": "bonding of its O to the face's Ru", "shortest_distances_Å": {"its O to the face's Ru": 1.93}, "height_of_its_Ru_above_the_undisturbed_layer's_highest_heavy_atom_Å": -2.1, "bader_charge_of_the_bound_molecule_e": -1.47}, "reactions": [{"sort": "scission of its Ru–O bond", "equation": "RuO₄ → RuO₃* + O*", "outcome": "Its products didn't keep their bonds as DFT relaxed them."}, {"sort": "the reaction of a pose as DFT relaxed it", "equation": "RuO₄ → its products* (Ru–O parted)", "outcome": "A pose that the learned potential had reached from the gas, with springs keeping the precursor whole, reacted as DFT relaxed it. No barrier before that pose was searched for.", "doubts": ["Some of these results are doubtful; see the notes after them."], "values": [{"quantity": "reaction energy with all the products on the surface, from the layer and the gas apart", "eV": {"r²SCAN+rVV10": -6.54, "optB88-vdW": -5.7, "rev-vdW-DF2": -5.75}, "agreement": "The slab's 3 methods with dispersion agree on the sign, and span 0.84 eV, or 13% of r²SCAN+rVV10's value."}], "states": [{"state": "the products on the surface", "energy_eV": -6.54, "height_of_its_Ru_above_the_undisturbed_layer's_highest_heavy_atom_Å": -2.7, "bonded_neighbours_Å": {"Ru165": "O166 1.68, O168 1.86, O169 1.96, Ru94 2.50, Ru89 2.67, Ru90 2.82"}, "bader_charges_e": {"Ru165": 1.34}, "work_function_eV": 3.93, "dipole_e_Å": 1.04}], "positions_Å": {"the products on the surface": "Ru84 2.72 3.11 12.32; Ru85 -0.04 3.07 12.32; Ru89 1.35 5.53 12.44; Ru90 -1.43 5.40 12.33; Ru94 0.04 7.83 12.38; Ru95 -2.66 7.76 12.34; Ru165 -0.02 6.51 14.51; O166 1.02 6.52 15.82; O167 1.34 3.85 13.53; O168 -1.37 5.25 14.26; O169 -1.22 7.95 13.94"}, "notes_on_the_results": {"doubts": ["The search moved inhibitors by up to 2.0 Å across the face, and the energies include that. No barrier to those moves was calculated, so the layer may block more than this shows."]}}], "not_searched": ["No further reaction was searched, since in the learned potential the precursor reacts freely with the face itself."], "note_on_the_rates": "The bound precursor hardly leaves at these temperatures, so its metal is taken up however slowly it then reacts.", "rates": {"celsius": [150, 250, 350], "gas_pressure_Pa": 10, "log10_collisions_with_a_site_per_second": [4.3, 4.3, 4.2], "the_whole_molecule": {"vibrations": "estimated", "entropy_of_adsorption_J_per_mol_K_at_250_C_and_1_bar": -185, "desorption": {"log10_prefactor_per_second_at_250_C": 17.7, "arrhenius_activation_energy_eV_at_250_C": {"r²SCAN+rVV10": 4.9, "rev-vdW-DF2": 4.3, "optB88-vdW": 4.52}, "log10_rate_constant_per_second": {"r²SCAN+rVV10": [-40.7, -29.5, -21.9], "rev-vdW-DF2": [-33.6, -23.7, -17.1], "optB88-vdW": [-36.1, -25.8, -18.8], "spread": [7.1, 5.8, 4.8]}}, "log10_share_of_sites_taken_if_it_did_not_react": {"r²SCAN+rVV10": [0.0, 0.0, 0.0], "rev-vdW-DF2": [0.0, 0.0, 0.0], "optB88-vdW": [0.0, 0.0, 0.0], "spread": [0.0, 0.0, 0.0]}}, "reactions": [{"equation": "RuO₄ → its products* (Ru–O parted)", "note": "No barrier was found on the path to its product, so its rate is an upper limit.", "vibrations": "estimated", "log10_chance_that_a_colliding_molecule_reacts_before_it_leaves": {"r²SCAN+rVV10": [0.0, 0.0, 0.0], "rev-vdW-DF2": [0.0, 0.0, 0.0], "optB88-vdW": [0.0, 0.0, 0.0], "spread": [0.0, 0.0, 0.0]}, "log10_rate_per_site_per_second": {"r²SCAN+rVV10": [4.3, 4.3, 4.2], "rev-vdW-DF2": [4.3, 4.3, 4.2], "optB88-vdW": [4.3, 4.3, 4.2], "spread": [0.0, 0.0, 0.0]}}]}}, "run_times": ["annealing of the layer with the learned potential PET-MAD and D3(BJ), 2 runs (164 to 196 atoms): 402 to 523 s each on 16 vCPUs (AMD EPYC, Intel Xeon).", "search for the precursor's poses on the layer with the learned potential PET-MAD and D3(BJ), 2 runs (169 to 201 atoms): 704 to 910 s each on 16 vCPUs (AMD EPYC, Intel Xeon).", "search for the precursor's reaction in the layer with the learned potential PET-MAD and D3(BJ), 2 runs (169 to 201 atoms): 2,316 to 5,346 s each on 16 vCPUs (AMD EPYC, Intel Xeon).", "r²SCAN+rVV10 relaxation of a molecule in the DFT code, with the learned potential PET-MAD choosing the steps (5 atoms): 27 s on 8 vCPUs (AMD EPYC).", "r²SCAN+rVV10 single point of a molecule in the DFT code, with a search for lower electronic states (5 atoms): 35 s on 8 vCPUs (AMD EPYC).", "r²SCAN+rVV10 relaxation, with the learned potential PET-MAD choosing the steps, 10 runs (164 to 201 atoms): 136 to 2,494 s each on 16 vCPUs (AMD EPYC, Intel Xeon).", "anneals by molecular dynamics, and relaxations with a learned potential, and not DFT, 4 runs (169 to 201 atoms): 151 to 226 s each on one shared H100.", "r²SCAN+rVV10 single point, with a search for lower electronic states, 10 runs (164 to 201 atoms): 1,673 to 10,528 s each on 16 vCPUs (AMD EPYC, Intel Xeon).", "r²SCAN+rVV10 search for a saddle in the DFT code, with the learned potential PET-MAD choosing the steps (201 atoms): 5,066 s on 16 vCPUs (Intel Xeon).", "r²SCAN+rVV10 held relaxation, with the learned potential PET-MAD choosing the steps, 3 runs (169 to 201 atoms): 687 to 805 s each on 16 vCPUs (Intel Xeon).", "r²SCAN+rVV10 held relaxation, with the learned potential PET-MAD choosing the steps (201 atoms): 675 s on 32 vCPUs (AMD EPYC).", "r²SCAN+rVV10 single point, with a search for lower electronic states (201 atoms): 1,565 s on 32 vCPUs (Intel Xeon).", "rev-vdW-DF2 single point, with a search for lower electronic states, 7 runs (164 to 201 atoms): 804 to 3,945 s each on 16 vCPUs (AMD EPYC, Intel Xeon).", "optB88-vdW single point, with a search for lower electronic states, 7 runs (164 to 201 atoms): 933 to 1,566 s each on 16 vCPUs (AMD EPYC, Intel Xeon).", "rev-vdW-DF2 single point of a molecule in the DFT code, with a search for lower electronic states (5 atoms): 14 s on 8 vCPUs (AMD EPYC).", "optB88-vdW single point of a molecule in the DFT code, with a search for lower electronic states (5 atoms): 13 s on 8 vCPUs (AMD EPYC).", "rev-vdW-DF2 single point, with a search for lower electronic states, 3 runs (169 to 201 atoms): 421 to 619 s each on 32 vCPUs (AMD EPYC, Intel Xeon).", "optB88-vdW single point, with a search for lower electronic states, 3 runs (169 to 201 atoms): 467 to 619 s each on 32 vCPUs (AMD EPYC, Intel Xeon)."]}